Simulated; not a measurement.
{"formula": "C10H8FeN4O2", "space_group": "P-1", "property": "electric field gradients and quadrupole couplings", "method": {"name": "r²SCAN+rVV10", "program": "dft", "known_error": "In our tests on 74 crystals, 83 quadrupole couplings of various elements lay typically 10% from the measured ones, and within 25% four times in five, though small ones can be far off."}, "notes": ["The gradients are for atoms at rest. Vzz is the tensor's principal value of largest size. A coupling is the size of eQVzz/h, for the isotope's tabulated quadrupole moment Q (Stone, IAEA, INDC(NDS)-0833, 2021). A site's number counts its element's sites in the structure's order.", "Our tests had no ²H, and no ¹⁴N in a molecule. Where water or a CH₃, NH₃ or NH₄ group turns, a measured coupling is an average, and can be far smaller."], "caution": "Some of these results are doubtful; see the notes after them.", "values": {"sites": {"Fe": {"Vzz_1e21_V_per_m2": -4.54, "asymmetry": 0.35}, "C1": {"Vzz_1e21_V_per_m2": 2.8, "asymmetry": 0.99}, "C2": {"Vzz_1e21_V_per_m2": 3.2, "asymmetry": 0.06}, "C3": {"Vzz_1e21_V_per_m2": 2.87, "asymmetry": 0.99}, "C4": {"Vzz_1e21_V_per_m2": -2.24, "asymmetry": 0.87}, "C5": {"Vzz_1e21_V_per_m2": -2.24, "asymmetry": 0.9}, "C6": {"Vzz_1e21_V_per_m2": 3.83, "asymmetry": 0.03}, "C7": {"Vzz_1e21_V_per_m2": 3.21, "asymmetry": 0.05}, "C8": {"Vzz_1e21_V_per_m2": 2.97, "asymmetry": 0.19}, "C9": {"Vzz_1e21_V_per_m2": 2.97, "asymmetry": 0.18}, "C10": {"Vzz_1e21_V_per_m2": 3.76, "asymmetry": 0.02}, "O1": {"Vzz_1e21_V_per_m2": 11.8, "asymmetry": 0.28, "isotope": "17O", "quadrupole_coupling_size_MHz": 7.28, "highest_NQR_line_MHz": 2.15}, "O2": {"Vzz_1e21_V_per_m2": 11.5, "asymmetry": 0.3, "isotope": "17O", "quadrupole_coupling_size_MHz": 7.14, "highest_NQR_line_MHz": 2.11}, "N1": {"Vzz_1e21_V_per_m2": -5.65, "asymmetry": 0.04, "Vzz_axis": "at 57° to its shortest bond (to C)", "isotope": "14N", "quadrupole_coupling_size_MHz": 2.79, "highest_NQR_line_MHz": 2.12}, "N2": {"Vzz_1e21_V_per_m2": 1.6, "asymmetry": 0.05, "Vzz_axis": "at 79° to its shortest bond (to O)", "isotope": "14N", "quadrupole_coupling_size_MHz": 0.791, "highest_NQR_line_MHz": 0.604}, "N3": {"Vzz_1e21_V_per_m2": -5.69, "asymmetry": 0.05, "Vzz_axis": "at 57° to its shortest bond (to C)", "isotope": "14N", "quadrupole_coupling_size_MHz": 2.81, "highest_NQR_line_MHz": 2.14}, "N4": {"Vzz_1e21_V_per_m2": 1.76, "asymmetry": 0.18, "Vzz_axis": "at 77° to its shortest bond (to O)", "isotope": "14N", "quadrupole_coupling_size_MHz": 0.872, "highest_NQR_line_MHz": 0.693}, "H1": {"Vzz_1e21_V_per_m2": 2.83, "asymmetry": 0.07, "isotope": "2H", "quadrupole_coupling_size_MHz": 0.196, "highest_NQR_line_MHz": 0.15}, "H2": {"Vzz_1e21_V_per_m2": 2.76, "asymmetry": 0.07, "isotope": "2H", "quadrupole_coupling_size_MHz": 0.191, "highest_NQR_line_MHz": 0.147}, "H3": {"Vzz_1e21_V_per_m2": 2.89, "asymmetry": 0.05, "isotope": "2H", "quadrupole_coupling_size_MHz": 0.2, "highest_NQR_line_MHz": 0.152}, "H4": {"Vzz_1e21_V_per_m2": 2.89, "asymmetry": 0.05, "isotope": "2H", "quadrupole_coupling_size_MHz": 0.2, "highest_NQR_line_MHz": 0.153}, "H5": {"Vzz_1e21_V_per_m2": 2.86, "asymmetry": 0.05, "isotope": "2H", "quadrupole_coupling_size_MHz": 0.198, "highest_NQR_line_MHz": 0.151}, "H6": {"Vzz_1e21_V_per_m2": 2.87, "asymmetry": 0.08, "isotope": "2H", "quadrupole_coupling_size_MHz": 0.198, "highest_NQR_line_MHz": 0.152}, "H7": {"Vzz_1e21_V_per_m2": 2.85, "asymmetry": 0.07, "isotope": "2H", "quadrupole_coupling_size_MHz": 0.197, "highest_NQR_line_MHz": 0.151}, "H8": {"Vzz_1e21_V_per_m2": 2.87, "asymmetry": 0.03, "isotope": "2H", "quadrupole_coupling_size_MHz": 0.198, "highest_NQR_line_MHz": 0.15}}}, "structure": {"cell": {"a": 7.347, "b": 8.756, "c": 8.924, "alpha": 78.34, "beta": 72.61, "gamma": 69.87}, "sites": [["Fe", "2i", 0.0328, 0.1914, 0.2065], ["C", "2i", 0.0739, 0.3183, 0.8677], ["C", "2i", 0.1632, 0.3146, 0.7077], ["C", "2i", 0.1987, 0.8408, 0.3185], ["C", "2i", 0.2589, 0.0485, 0.9228], ["C", "2i", 0.2911, 0.9146, 0.0482], ["C", "2i", 0.3093, 0.1725, 0.6552], ["C", "2i", 0.3247, 0.6826, 0.3031], ["C", "2i", 0.3577, 0.0379, 0.764], ["C", "2i", 0.4204, 0.7574, 0.0243], ["C", "2i", 0.438, 0.6405, 0.1535], ["O", "2i", 0.2111, 0.36, 0.326], ["O", "2i", 0.3746, 0.6999, 0.6469], ["N", "2i", 0.1214, 0.1888, 0.9742], ["N", "2i", 0.1466, 0.2828, 0.2707], ["N", "2i", 0.182, 0.9555, 0.1942], ["N", "2i", 0.2066, 0.7581, 0.7184], ["H", "2i", -0.0379, 0.4273, 0.9141], ["H", "2i", 0.1085, 0.8788, 0.4332], ["H", "2i", 0.1188, 0.4215, 0.6261], ["H", "2i", 0.335, 0.5943, 0.4066], ["H", "2i", 0.3843, 0.1692, 0.531], ["H", "2i", 0.4703, 0.9255, 0.7271], ["H", "2i", 0.5056, 0.7281, 0.9064], ["H", "2i", 0.4609, 0.4823, 0.8606]], "relaxed_in": "r²SCAN+rVV10", "starting_structure": "a measured one from the Crystallography Open Database"}, "ground_state": {"method": "r²SCAN+rVV10", "program": "dft", "energy_above_hull_meV_per_atom": 350, "magnetic_order": "none"}, "notes_on_the_results": {"notes": ["By Löwdin's projections, N1's p orbital along the axis of Vzz holds 1.51 electrons, and the two across it 1.21 each on average; N3's p orbital along the axis of Vzz holds 1.51 electrons, and the two across it 1.21 each on average; N4's p orbital along the axis of Vzz holds 1.18 electrons, and the two across it 1.19 each on average. These counts move charge from anions to cations, so they compare only between sites with like neighbours, and to about 0.03 electron. In our tests such counts followed large changes of a gradient, but not always those of about 10%.", "Where the asymmetry is near 1, Vzz's sign and axis say little.", "The remaining notes are on the crystal's structure and ground state.", "Its volume ends 7% smaller than in the measured structure from which it began. The calculation leaves out thermal and zero-point expansion.", "In our tests on crystals of molecules, so narrow a gap in r²SCAN+rVV10 was typically 40 to 50% narrower than HSE06's."]}, "run_times": {"this_property": ["r²SCAN+rVV10 single point with electric field gradients (50 atoms, 80 k-points): 28 s on 16 vCPUs (AMD EPYC).", "r²SCAN+rVV10 single point (50 atoms, 80 k-points): 35 s on 16 vCPUs (AMD EPYC).", "Together these used 17 vCPU-minutes."]}}